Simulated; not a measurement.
{"formula": "LiHI", "space_group": "Immm", "property": "band gap", "method": {"name": "HSE06, without phonons or spin–orbit coupling, but for the values that name the coupling", "program": "dft"}, "notes": ["HSE06's band edges were sought on its k-mesh, at points where the ground state's bands lie at or near their edges, and where its own levels pointed to a narrower gap. So a place that symmetry doesn't fix is usually taken from those bands, and is only rough.", "The change that spin–orbit coupling makes to the gap is from HSE06 made self-consistent with it.", "Coordinates of k are in the reciprocal axes of the conventional cell."], "structure": {"cell": {"a": 4.62, "b": 4.69, "c": 14.399}, "sites": [["Li", "4i", 0, 0, 0.2521], ["H", "4g", 0, 0.4205, 0], ["I", "4j", 0.5, 0, 0.1473]], "relaxed_in": "r²SCAN+rVV10", "starting_structure": "a calculated one from the Alexandria database"}, "values": {"band_gap_eV": 5.61, "gap_type": "indirect", "valence_top_at": "near k = (0.18, 0.18, 0)", "conduction_bottom_at": "near k = (0, 0, 0.45)", "least_direct_gap_eV": 5.77, "least_direct_gap_at": "Γ", "band_gap_with_spin_orbit_eV": 5.42, "least_direct_gap_with_spin_orbit_eV": 5.5}, "ground_state": {"method": "r²SCAN+rVV10", "program": "dft", "energy_above_hull_meV_per_atom": 35, "band_gap_eV": 5.11, "band_gap_with_spin_orbit_eV": 4.95, "magnetic_order": "none"}, "notes_on_the_results": {"notes": ["The remaining notes are on the crystal's structure and ground state.", "The crystal's relaxation began in space group Cm with 6 atoms in the primitive cell, and ended within 0.03 Å of the higher symmetry of space group Immm.", "Another structure of this formula, one from Alexandria in space group C2/m, lies 6 meV per atom below the crystal."], "on_the_method": {"known_error": "In our tests on ten ionic halides to which it gave 4 to 6 eV, HSE06 was 1.1 to 2.6 eV narrower than the measured band gap."}}, "run_times": {"this_property": ["HSE06 single point with band energies, 2 runs (6 atoms): 5 s (32 k-points, bands at 7 k-points) and 6 s (36 k-points, bands at 3 k-points) on 16 vCPUs (AMD EPYC).", "HSE06+SOC single point with band energies (6 atoms, 36 k-points, bands at 3 k-points): 31 s on 16 vCPUs (AMD EPYC).", "Together these used 11 vCPU-minutes."]}}